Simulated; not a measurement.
{"formula": "BaCa2ZnS4", "space_group": "Cmcm", "property": "phonon spectrum", "method": {"name": "harmonic phonons by finite displacements in r²SCAN", "program": "Our DFT code for the forces and phonopy 4.13 for the interpolation, with our own scripts for the force constants and sums", "known_error": "In our tests of r²SCAN, 11 of 136 crystals with a measured structure had an imaginary mode, and in 7 crystals whose lowest mode was at 20i to 73i cm⁻¹, VASP's lay within 9 cm⁻¹ of it."}, "notes": ["The force constants are from frozen waves at 12 distinct wavevectors, on a superlattice that is at least 16 Å across.", "The LO–TO splitting is from Born charges and ε∞ found by perturbation theory in our DFT code with r²SCAN.", "The optical frequencies at Γ are without the shift of the longitudinal modes.", "The zone's boundary is listed only where a wave doubles the cell.", "The dispersion's lines are in the reciprocal axes of the conventional cell, and run from Γ up to the wave that doubles the primitive cell. A point with * is interpolated, which is least sure for the lowest branches, and can make a real mode imaginary. At ζ = 0 the longitudinal modes have their shift for that direction.", "A negative frequency is an imaginary one.", "Wavevectors q are in the reciprocal axes of the conventional cell. After ≡ comes the shortest equivalent one.", "The remaining notes are on the crystal's structure and ground state.", "The gap in r²SCAN is typically 20 to 30% too narrow, by our tests."], "caution": "Some of these results are doubtful; see the notes after them.", "values": {"has_imaginary_modes": true, "most_imaginary_frequency_cm-1": -35, "most_imaginary_at": "Γ", "highest_frequency_cm-1": 371, "optical_frequencies_at_gamma_cm-1": [-35, 55, 59, 63, 82, 82, 91, 99, 99, 108, 114, 114, 122, 126, 136, 137, 141, 151, 168, 172, 177, 185, 186, 188, 189, 190, 193, 194, 218, 233, 238, 242, 245, 245, 248, 252, 256, 260, 268, 268, 271, 315, 342, 347, 363], "highest_longitudinal_frequency_at_gamma_cm-1": 371, "frequencies_at_zone_boundary_cm-1": {"q = (1, 0, 0) ≡ (0, 1, 0)": [-14, 39, 66, 70, 71, 71, 76, 83, 83, 85, 87, 95, 106, 107, 112, 120, 126, 126, 131, 136, 159, 165, 171, 176, 176, 185, 187, 187, 197, 198, 201, 204, 218, 230, 242, 244, 244, 247, 249, 250, 270, 280, 297, 316, 324, 339, 346, 362], "q = (1/2, 1/2, 0)": [-13, 50, 67, 78, 84, 90, 100, 105, 110, 111, 117, 119, 129, 140, 143, 153, 155, 155, 160, 161, 170, 175, 182, 182, 187, 187, 195, 196, 196, 198, 215, 216, 222, 225, 236, 239, 250, 252, 253, 254, 273, 273, 285, 287, 319, 320, 338, 339], "q = (0, 0, 1/2)": [22, 22, 35, 35, 52, 52, 63, 63, 89, 89, 103, 103, 108, 108, 120, 120, 130, 130, 139, 139, 166, 166, 170, 170, 182, 182, 189, 189, 194, 194, 211, 211, 243, 243, 247, 247, 252, 252, 257, 257, 262, 262, 272, 272, 344, 344, 360, 360], "q = (1, 0, 1/2) ≡ (0, 1, 1/2)": [23, 23, 70, 70, 72, 72, 79, 79, 89, 89, 92, 92, 101, 101, 118, 118, 126, 126, 131, 131, 167, 167, 171, 171, 173, 173, 186, 186, 192, 192, 213, 213, 224, 224, 243, 243, 247, 247, 248, 248, 272, 272, 306, 306, 337, 337, 352, 352], "q = (1/2, 1/2, 1/2)": [29, 29, 75, 75, 88, 88, 102, 102, 110, 110, 116, 116, 137, 137, 150, 150, 155, 155, 157, 157, 174, 174, 180, 180, 188, 188, 193, 193, 199, 199, 215, 215, 223, 223, 237, 237, 252, 252, 253, 253, 273, 273, 286, 286, 320, 320, 338, 338]}, "dispersion_cm-1": {"(ζ, 0, 0)": {"ζ = 0": [-35, 0, 0, 0, 55, 59, 63, 82, 82, 92, 99, 99, 109, 114, 114, 122, 126, 136, 137, 141, 151, 168, 177, 185, 186, 188, 189, 189, 190, 193, 194, 218, 233, 238, 245, 245, 248, 252, 256, 260, 268, 268, 271, 315, 332, 342, 347, 363], "ζ = 1/2": [-13, 50, 67, 78, 84, 90, 101, 106, 109, 112, 115, 119, 129, 141, 145, 152, 155, 155, 157, 160, 170, 177, 181, 183, 184, 192, 194, 194, 198, 200, 215, 215, 222, 225, 234, 238, 250, 253, 253, 254, 273, 273, 283, 290, 319, 321, 338, 339], "ζ = 1": [-14, 39, 66, 70, 71, 71, 76, 83, 83, 85, 87, 95, 106, 107, 112, 120, 126, 126, 131, 136, 159, 165, 171, 176, 176, 185, 187, 187, 197, 198, 201, 204, 218, 230, 242, 244, 244, 247, 249, 250, 270, 280, 297, 316, 324, 339, 346, 362]}, "(0, ζ, 0)": {"ζ = 0": [-35, 0, 0, 0, 55, 59, 63, 82, 87, 91, 99, 99, 108, 114, 115, 122, 126, 136, 141, 141, 151, 168, 172, 177, 185, 186, 188, 190, 193, 194, 200, 218, 233, 241, 245, 245, 248, 249, 252, 256, 266, 268, 268, 315, 326, 342, 347, 371], "ζ = 1/2": [-14, 26, 41, 55, 60, 61, 64, 81, 87, 88, 94, 100, 108, 108, 110, 123, 125, 132, 138, 138, 159, 169, 170, 174, 185, 186, 189, 190, 193, 194, 199, 213, 225, 230, 242, 245, 246, 249, 250, 251, 266, 276, 290, 319, 321, 341, 347, 366], "ζ = 1": [-14, 39, 66, 70, 71, 71, 76, 83, 83, 85, 87, 95, 106, 107, 112, 120, 126, 126, 131, 136, 159, 165, 171, 176, 176, 185, 187, 187, 197, 198, 201, 204, 218, 230, 242, 244, 244, 247, 249, 250, 270, 280, 297, 316, 324, 339, 346, 362]}, "(0, 0, ζ)": {"ζ = 0": [0, 0, 0, 19, 55, 59, 63, 82, 82, 91, 99, 105, 108, 114, 118, 122, 126, 136, 137, 141, 151, 168, 172, 177, 185, 187, 188, 189, 190, 193, 194, 233, 238, 241, 245, 245, 248, 252, 256, 260, 261, 268, 271, 271, 342, 347, 357, 363], "ζ = 1/4*": [13, 18, 22, 30, 48, 58, 60, 77, 85, 91, 100, 106, 106, 111, 119, 121, 127, 134, 137, 140, 157, 169, 172, 177, 178, 186, 188, 190, 191, 195, 200, 223, 242, 244, 246, 246, 248, 252, 255, 260, 261, 266, 271, 272, 343, 346, 358, 362], "ζ = 1/2": [22, 22, 35, 35, 52, 52, 63, 63, 89, 89, 103, 103, 108, 108, 120, 120, 130, 130, 139, 139, 166, 166, 170, 170, 182, 182, 189, 189, 194, 194, 211, 211, 243, 243, 247, 247, 252, 252, 257, 257, 262, 262, 272, 272, 344, 344, 360, 360]}}, "density_of_states": {"bin_width_cm-1": 20, "percent_of_modes": [1, 2, 3, 6, 6, 10, 7, 7, 8, 12, 7, 6, 9, 5, 3, 1, 4, 3, 0], "percent_imaginary": 0.7}, "mean_frequency_cm-1": null, "zero_point_energy_meV_per_atom": null, "vibrational_entropy_J_per_K_mol_atoms": null, "isochoric_heat_capacity_J_per_K_mol_atoms": null}, "structure": {"cell": {"a": 4.047, "b": 13.739, "c": 13.954}, "sites": [["Ba", "4c", 0, 0.1118, 0.25], ["Ca", "8f", 0, 0.3702, 0.0508], ["Zn", "4c", 0, 0.8383, 0.25], ["S", "4a", 0, 0, 0], ["S", "4c", 0, 0.4323, 0.25], ["S", "8f", 0, 0.2634, 0.6191]], "relaxed_in": "r²SCAN", "starting_structure": "a calculated one from the Alexandria database"}, "ground_state": {"method": "r²SCAN", "program": "our DFT code", "energy_above_hull_meV_per_atom": 27, "magnetic_order": "none"}, "notes_on_the_results": {"notes": ["There are imaginary modes at 5 of the 12 wavevectors that were calculated. The lowest calculated mode is 35i cm⁻¹ at Γ. It has 51% of its kinetic energy on S, 35% on Ba and 10% on Ca. S moves furthest. So the crystal would distort at 0 K, unless zero-point motion prevents it. Heat can make such a structure stable, which harmonic phonons can't show.", "The sums over the modes don't count as values, since they need every mode to be real. With every imaginary mode, which is 0.7% of all, taken as a real one of the same size, the sums over the zone give a mean frequency of 181 cm⁻¹, a zero-point energy of 33.7 meV per atom, and at 298 K an entropy of 32.9 and a heat capacity of 23.2 J/(K·mol of atoms)."]}, "run_times": {"this_property": ["Our DFT code, r²SCAN single point (16 atoms, 96 k-points): 49 s on 4 vCPUs (Intel Xeon).", "Our DFT code, r²SCAN single point, 150 runs: from 9 s (16 atoms, 96 k-points) to 3.5 min (64 atoms, 24 k-points) on 16 vCPUs, summing to 2.9 h.", "Our DFT code, r²SCAN DFPT permittivity and Born charges with their ground state (16 atoms, 48 k-points, further k-points of its own for the field's response): 26 s on 16 vCPUs (AMD EPYC).", "phonopy, phonon spectrum and thermal properties from given force constants (16 atoms): 5 s on 4 vCPUs (AMD EPYC).", "phonopy, phonon density of states from given force constants (16 atoms): 4 s on 4 vCPUs (AMD EPYC).", "phonopy, phonon dispersion from given force constants (16 atoms): 3 s on 4 vCPUs (AMD EPYC).", "Together these used 46 vCPU-hours."]}}